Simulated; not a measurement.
{"formula": "RbAg3GeS4", "space_group": "P2_1/m", "property": "electric field gradients and quadrupole couplings", "method": {"name": "r²SCAN+rVV10", "program": "dft", "known_error": "In our tests on 74 crystals, 83 quadrupole couplings of various elements lay typically 10% from the measured ones, and within 25% four times in five, though small ones can be far off."}, "notes": ["The gradients are for atoms at rest. Vzz is the tensor's principal value of largest size. A coupling is the size of eQVzz/h, for the isotope's tabulated quadrupole moment Q (Stone, IAEA, INDC(NDS)-0833, 2021). A site's number counts its element's sites in the structure's order.", "The remaining notes are on the crystal's structure and ground state.", "r²SCAN+rVV10 puts Cu's and Ag's filled d levels too high, so such a compound's gap is typically 0.6 to 1.1 eV too narrow, and can close."], "caution": "Some of these results are doubtful; see the notes after them.", "values": {"sites": {"Rb": {"Vzz_1e21_V_per_m2": 1.96, "asymmetry": 0.01, "Vzz_axis": "towards a neighbouring Ag", "isotope": "87Rb", "quadrupole_coupling_size_MHz": 6.33, "highest_NQR_line_MHz": 3.16}, "Ag1": {"Vzz_1e21_V_per_m2": 16.9, "asymmetry": 0.61}, "Ag2": {"Vzz_1e21_V_per_m2": -7.03, "asymmetry": 0.92}, "Ge": {"Vzz_1e21_V_per_m2": -4.14, "asymmetry": 0.92, "isotope": "73Ge", "quadrupole_coupling_size_MHz": 19.6, "highest_NQR_line_MHz": 3.03}, "S1": {"Vzz_1e21_V_per_m2": 10.1, "asymmetry": 0.7, "isotope": "33S", "quadrupole_coupling_size_MHz": 17.0, "highest_NQR_line_MHz": 9.17}, "S2": {"Vzz_1e21_V_per_m2": 13.9, "asymmetry": 0.82, "isotope": "33S", "quadrupole_coupling_size_MHz": 23.3, "highest_NQR_line_MHz": 12.9}, "S3": {"Vzz_1e21_V_per_m2": 9.76, "asymmetry": 0.11, "isotope": "33S", "quadrupole_coupling_size_MHz": 16.4, "highest_NQR_line_MHz": 8.2}}}, "structure": {"cell": {"a": 6.309, "b": 7.274, "c": 9.978, "beta": 105.23}, "sites": [["Rb", "2e", 0.1567, 0.25, 0.3528], ["Ag", "2e", 0.5692, 0.25, 0.6966], ["Ag", "4f", 0.3084, 0.5493, 0.0442], ["Ge", "2e", 0.129, 0.25, 0.7758], ["S", "2e", 0.0414, 0.25, 0.982], ["S", "2e", 0.8609, 0.25, 0.5858], ["S", "4f", 0.3318, -0.0027, 0.7737]], "relaxed_in": "r²SCAN+rVV10", "starting_structure": "a calculated one from the Open Quantum Materials Database"}, "ground_state": {"method": "r²SCAN+rVV10", "program": "dft", "energy_above_hull_meV_per_atom": 52, "magnetic_order": "none"}, "notes_on_the_results": {"notes": ["Where the asymmetry is near 1, Vzz's sign and axis say little."]}, "run_times": {"this_property": ["r²SCAN+rVV10 single point with electric field gradients (18 atoms, 90 k-points): 7 s on 16 vCPUs (AMD EPYC)."]}}